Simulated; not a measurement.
{"step": "Rh(C2H4)* → Rh* + C2H4*", "face": "Rh(111)", "about": "Part of a network of reactions for the thermal atomic layer deposition of Rh on itself. The slab was cut from the crystal at rev-vdW-DF2's lattice (a = 3.811 Å), and is 6.6 Å thick, with its lowest 50% of atoms held. In rev-vdW-DF2's tests of this slab with Cl, CO and an adatom, a finer k-mesh than the energies' moved an energy of adsorption by up to 0.01 eV (0.6%), a wider cell (where the site was the same) by 0.04 eV (2.1%), and more held layers by 0.06 eV (3.0%), where the percentages are of those energies' mean size. The clean slab has no moment in rev-vdW-DF2, but r²SCAN+rVV10 has a magnetic state that is 3 meV an atom lower, which isn't used.", "method": "Plane-wave PAW DFT in our DFT code. rev-vdW-DF2 made the structures and vibrations, from starts that learned potentials proposed, and r²SCAN+rVV10, optB88-vdW and RPBE are single points on those structures. optB88-vdW is close kin to rev-vdW-DF2, so their agreement shows little, and RPBE has no dispersion, so it binds large fragments too weakly. A star marks what is adsorbed. Each fragment is alone in its cell on a clean face, where a film that grows is crowded and rough. Energies are electronic, with no zero-point energy unless they say so. The slab is Rh64, with its lowest 32 atoms held, in a cell of 1.01 nm² by 22.5 Å, with a dipole correction. Its k-mesh is 2×2 shifted for structures and 3×3 shifted for energies, which are extrapolated from a Gaussian smearing of 0.2 eV. Each energy had a search for lower electronic states. rev-vdW-DF2's also tested for a magnet, and the other methods have spin only where it found one. Wavenumbers are with the slab held still, so by the reduced mass the stretch of a bond to one of its atoms is too low, by up to about half where that atom is much the lighter. Reactants and products are each at their lowest found, and apart, from runs that aren't among those timed here. Atoms count as bonded within 1.22 times the sum of their covalent radii plus 0.1 Å, and hollows of different stacking aren't told apart.", "search": "The learned potential PET-MAD began 32 scans, and refined the lowest, which it also tried at 24 other places. Another learned potential climbed from 32 copies of the lowest tops. DFT tried 3 of the lowest paths, and a lower one may exist. Moves between sites and conformers are taken to be faster than the step. One calculator jumped between all these structures, which is the likely cause of any warning on its trajectory's energy.", "known_errors": ["Against 15 barriers of small molecules on Ru, Rh, Ir and NiAl, derived from measurements (three are those of functionals that match molecular beams, one of them RPBE), the mean absolute error was 0.41 eV (46% of the mean size) in rev-vdW-DF2, 0.50 (55%) in r²SCAN+rVV10, 0.35 (39%) in optB88-vdW and 0.16 (18%) in RPBE. On average rev-vdW-DF2 put the 7 from the gas 0.56 eV (77%) too low, the 5 splittings on the surface 0.29 eV (31%) too low and the 3 recombinations 0.28 eV (22%) too high. In rev-vdW-DF2, 29 differences between them of over 0.2 eV (0.87 on average) were 58% off, and 86% had the right sign. So rev-vdW-DF2 missed our pass mark (0.2 eV and 25%, with differences under 50% off and 85% right in sign). RPBE met it. Trends between faces are barely tested. No measured case had a halogen, a precursor or a large ligand, or was on Mo or a silicide.", "In all 26 whole reactions that were checked against tabulated enthalpies (of metal halides, carbonyls and RuO₄), all four methods put the way from the gaseous precursor to the film too far uphill, by a mean 1.6 to 1.9 eV a molecule (47% to 57% of the mean size). Their spread doesn't show this error, and how it's shared among the steps is unknown.", "A random 162 steps were searched again on PET-MAD alone, about three times as hard and from another seed. In rev-vdW-DF2 its top was over 0.1 eV lower (about 14% of a typical barrier) in 24, and that much higher in 11. Only 10 of the lower ones were converged saddles that lead to the products, and those were at most 0.5 eV lower.", "As a test of the program alone, VASP made r²SCAN+rVV10 single points on the same structures for 1099 steps of smaller fragments without spin. Its barriers differed from our DFT code's by a mean 0.004 eV (0.6% of their mean size), and by at most 0.03."], "outcome": "The top is a saddle that was converged on DFT's forces, with a negative curvature along its mode. DFT relaxations from its two sides gave the structures before and after it. Those could stop at 0.05 eV/Å, so either may be a shelf and no true minimum.", "top_above_the_reactants_eV": {"rev-vdW-DF2": 0.52, "r²SCAN+rVV10": 0.46, "optB88-vdW": 0.52, "RPBE": 0.83, "range": "0.37 eV, 64% of their mean size (0.06 eV without RPBE)"}, "reaction_energy_eV": {"rev-vdW-DF2": 0.35, "r²SCAN+rVV10": 0.32, "optB88-vdW": 0.35, "RPBE": 0.61, "range": "0.29 eV, 71% of their mean size (0.03 eV without RPBE)", "signs": "agree"}, "rates": {"about": "By transition-state theory, at kT/h over the highest in free energy of the top and the two sides, with no tunnelling, diffusion or count of equivalent paths. Where two fragments meet, a constant is per site, and is to be multiplied by both coverages. The adsorbate's atoms vibrate harmonically on a rigid slab, with imaginary modes and those under 50 cm⁻¹ raised to that, which understates the entropy of what is loosely bound.", "°C": [200, 300, 400], "forward": {"rev-vdW-DF2_zero_point_change_to_the_top_eV": -0.03, "rev-vdW-DF2_prefactor_over_the_top_at_300_°C_per_s": "9.8e+11", "log10_rate_constant_per_s": {"rev-vdW-DF2": [6.8, 7.7, 8.3], "r²SCAN+rVV10": [7.4, 8.2, 8.8], "optB88-vdW": [6.8, 7.7, 8.3], "RPBE": [3.4, 4.9, 6.0], "range": [4.0, 3.3, 2.8], "range_without_RPBE": [0.6, 0.5, 0.5]}}, "backward": {"rev-vdW-DF2_zero_point_change_to_the_top_eV": -0.03, "rev-vdW-DF2_prefactor_over_the_top_at_300_°C_per_s": "1.4e+12", "log10_rate_constant_per_s": {"rev-vdW-DF2": [10.6, 10.9, 11.1], "r²SCAN+rVV10": [10.9, 11.1, 11.3], "optB88-vdW": [10.6, 10.8, 11.0], "RPBE": [10.0, 10.4, 10.6], "range": [0.9, 0.7, 0.7], "range_without_RPBE": [0.3, 0.3, 0.3]}}}, "in_rev-vdW-DF2": {"apart": {"Rh(C2H4)*": "Rh to 3 Rh", "Rh*": "Rh to 3 Rh", "C2H4*": "C to 1 Rh (×2)"}, "along_the_path": {"before": {"eV_against_the_top_on_the_structures_mesh": -0.02, "parting_Rh1–C5_Å": 2.27, "bonded": "Rh to 3 Rh; C to 1 Rh (×2)"}, "top": {"eV_against_the_top_on_the_structures_mesh": 0.0, "parting_Rh1–C5_Å": 2.78, "bonded": "Rh to 3 Rh; C to 1 Rh (×2)"}, "after": {"eV_against_the_top_on_the_structures_mesh": -0.04, "parting_Rh1–C5_Å": 3.34, "bonded": "Rh to 3 Rh; C to 1 Rh (×2)"}}, "at_the_top": {"bonds_to_the_slab_Å": {"Rh1–Rh(s)": [2.46, 2.47, 2.48], "C2–Rh(s)": [2.17], "C5–Rh(s)": [2.15]}, "own_bonds_Å": {"C2–H3": 1.09, "C2–H4": 1.1, "C2–C5": 1.42, "C5–H6": 1.09, "C5–H7": 1.12}, "bader_charge_e": -0.04, "bader_charges_e": {"Rh1": 0.04, "C2": -0.1, "H3": 0.04, "H4": 0.05, "C5": -0.1, "H6": 0.05, "H7": -0.02}, "work_function_eV": {"clean": 5.43, "with_it": 4.68}, "d_band_centre_of_the_bonded_atoms_when_clean_eV": -1.77, "largest_move_of_a_slab_atom_Å": 0.31, "wavenumbers_cm-1": "30i 73 92 106 122 184 325 405 639 795 834 911 957 1163 1190 1347 1428 2704 2986 3063 3078", "structure_Å": "Rh1 0.00 0.00 1.87; C2 3.60 1.49 2.27; H3 4.06 0.53 2.51; H4 4.24 2.36 2.44; C5 2.19 1.63 2.40; H6 1.75 2.60 2.66; H7 1.66 0.75 2.84; Rh(s) -1.45 -0.85 0.04; Rh(s) -0.04 1.61 0.01; Rh(s) 1.38 -0.86 0.01; Rh(s) 2.68 1.53 0.31"}}, "run_times": ["a search for a fragment's poses with the learned potential PET-MAD (71 atoms): 599 s on 16 vCPUs (AMD EPYC).", "a search for a step's saddles with the learned potential PET-MAD (71 atoms): 965 s on 16 vCPUs (AMD EPYC).", "rev-vdW-DF2 search for a saddle and its ends in our DFT code, with the learned potential PET-MAD choosing the steps, 2 runs (71 atoms): 397 to 924 s each on 16 vCPUs (AMD EPYC).", "rev-vdW-DF2 relaxation of a slab in our DFT code (64 atoms): 27 s on 16 vCPUs (AMD EPYC).", "rev-vdW-DF2 single point on a slab in our DFT code, with a search for lower electronic states, 3 runs (64 to 71 atoms): 21 to 472 s each on 16 vCPUs (AMD EPYC).", "r²SCAN+rVV10 single point on a slab in our DFT code, with a search for lower electronic states, 2 runs (64 to 71 atoms): 103 to 257 s each on 16 vCPUs (AMD EPYC).", "optB88-vdW single point on a slab in our DFT code, with a search for lower electronic states, 2 runs (64 to 71 atoms): 43 to 58 s each on 16 vCPUs (AMD EPYC).", "RPBE single point on a slab in our DFT code, with a search for lower electronic states, 2 runs (64 to 71 atoms): 26 to 56 s each on 16 vCPUs (AMD EPYC).", "searches for saddles and their ends with a learned potential, and not DFT (71 atoms): 6 s on one shared H100.", "rev-vdW-DF2 force constants of an adsorbate by finite differences in our DFT code, 2 runs (71 atoms): 347 to 505 s each on 16 vCPUs (AMD EPYC)."]}